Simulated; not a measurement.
{"formula": "Ni6ZnP3", "space_group": "Cmc2_1", "property": "plasma frequency and Fermi velocity", "method": {"name": "r²SCAN", "program": "The DFT code and BoltzTraP2 26.3.1", "known_error": "In our tests on 28 metals, its plasma frequencies missed the measured ones by 13% in the median and were mostly too high, most of all in the magnets Fe and FeSn, at 1.7 and 2.6 times the measured."}, "notes": ["BoltzTraP2 interpolated the bands from 1053 irreducible k-points. The sums over the Fermi surface are at 300 K, without spin–orbit coupling. The plasma frequency is Drude's, unscreened. All electrons are taken to have one mean free path λ, which isn't calculated. Correlations that make electrons heavier are left out."], "structure": {"cell": {"a": 7.992, "b": 10.575, "c": 5.594}, "sites": [["Ni", "4a", 0, 0.0196, 0], ["Ni", "4a", 0, 0.2569, 0.1393], ["Ni", "8b", 0.1782, 0.4662, 0.0834], ["Ni", "8b", 0.226, 0.2961, 0.4508], ["Zn", "4a", 0, 0.2008, 0.7103], ["P", "4a", 0, 0.4142, 0.3854], ["P", "8b", 0.1764, 0.112, 0.2831]], "relaxed_in": "r²SCAN", "starting_structure": "a calculated one from the Alexandria database"}, "values": {"plasma_frequency_eV": 2.53, "rms_fermi_velocity_1e5_m_per_s": 2.8, "resistivity_times_mean_free_path_1e-16_ohm_m2": 23.5, "lowest_plasma_frequency_eV": 1.71, "highest_plasma_frequency_eV": 3.42, "resistivity_times_mean_free_path_along_best_axis_1e-16_ohm_m2": 13.5, "resistivity_times_mean_free_path_along_worst_axis_1e-16_ohm_m2": 51.9}, "ground_state": {"method": "r²SCAN", "program": "dft", "energy_above_hull_meV_per_atom": 64, "magnetic_order": "none"}, "notes_on_the_results": {"notes": ["The plasma frequency is 3.42 eV along c, 2.13 along a and 1.71 along b, with a root mean square of 2.53. On their own k-mesh, these sums have 0.37 states per eV and atom at the Fermi level.", "The resistivity times λ is 13.5 × 10⁻¹⁶ Ω m² along c, 29.0 along a and 51.9 along b, with a harmonic mean of 23.5."]}, "run_times": {"this_property": ["r²SCAN single point with band energies, 8 runs (20 atoms, 192 k-points): from 38 s (bands at 58 k-points) to 2.4 min (bands at 320 k-points) on 16 vCPUs (Intel Xeon), summing to 13 min.", "BoltzTraP2, band interpolation and Boltzmann transport, 4 runs (20 atoms, 8 bands): from 4 s (58 irreducible k-points) to 8 s (1,053 irreducible k-points) on 4 vCPUs (AMD EPYC), summing to 22 s.", "Together these used 3.4 vCPU-hours."]}}